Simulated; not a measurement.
{"formula": "Mg5Ag4Ge", "space_group": "P4/mmm", "property": "electric field gradients and quadrupole couplings", "method": {"name": "r²SCAN", "program": "dft", "known_error": "In our tests on 74 crystals, 83 quadrupole couplings of various elements lay typically 10% from the measured ones, and within 25% four times in five, though small ones can be far off."}, "notes": ["The gradients are for atoms at rest. Vzz is the tensor's principal value of largest size. A coupling is the size of eQVzz/h, for the isotope's tabulated quadrupole moment Q (Stone, IAEA, INDC(NDS)-0833, 2021). A site's number counts its element's sites in the structure's order."], "caution": "Some of these results are doubtful; see the notes after them.", "structure": {"cell": {"a": 3.328, "c": 16.435}, "sites": [["Mg", "1a", 0, 0, 0], ["Mg", "2g", 0, 0, 0.1987], ["Mg", "2g", 0, 0, 0.3984], ["Ag", "2h", 0.5, 0.5, 0.0993], ["Ag", "2h", 0.5, 0.5, 0.2971], ["Ge", "1d", 0.5, 0.5, 0.5]], "relaxed_in": "r²SCAN", "starting_structure": "a calculated one from the Alexandria database"}, "values": {"sites": {"Mg1": {"Vzz_1e21_V_per_m2": 0.07, "asymmetry": 0.0, "Vzz_axis": "along c", "isotope": "25Mg", "quadrupole_coupling_size_MHz": 0.353, "highest_NQR_line_MHz": 0.106}, "Mg2": {"Vzz_1e21_V_per_m2": 0.06, "asymmetry": 0.0, "Vzz_axis": "along c", "isotope": "25Mg", "quadrupole_coupling_size_MHz": 0.288, "highest_NQR_line_MHz": 0.086}, "Mg3": {"Vzz_1e21_V_per_m2": -0.31, "asymmetry": 0.0, "Vzz_axis": "along c", "isotope": "25Mg", "quadrupole_coupling_size_MHz": 1.48, "highest_NQR_line_MHz": 0.445}, "Ag1": {"Vzz_1e21_V_per_m2": -0.47, "asymmetry": 0.0}, "Ag2": {"Vzz_1e21_V_per_m2": 1.61, "asymmetry": 0.0}, "Ge": {"Vzz_1e21_V_per_m2": -3.26, "asymmetry": 0.0, "isotope": "73Ge", "quadrupole_coupling_size_MHz": 15.5, "highest_NQR_line_MHz": 2.58}}}, "ground_state": {"method": "r²SCAN", "program": "dft", "energy_above_hull_meV_per_atom": 63, "magnetic_order": "none"}, "notes_on_the_results": {"notes": ["At Mg2, a coarser mesh of k-points changes the gradient by 10%.", "At Ag1, Ag2 and Ge, a coarser mesh of k-points may change the gradient by up to a quarter, or by 0.04 × 10²¹ V/m² where it is small."]}, "run_times": {"this_property": ["r²SCAN single point with electric field gradients (10 atoms, 2,166 k-points): 16 s on 16 vCPUs (AMD EPYC).", "r²SCAN single point with electric field gradients (10 atoms, 1,024 k-points): 29 s on 4 vCPUs (AMD EPYC).", "Together these used 6.2 vCPU-minutes."]}}